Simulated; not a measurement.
{"series": "Responses to fields and strains: Fluorite oxides with 1 Ba on cation sites and 1 anion vacancy, in a cell of 32 formula units, as a (111) film at +2% strain", "what_changes": "the host", "about": "These values are gathered from the members' own records, and the series may have further members that aren't given here. A pair of members is compared in the methods that have both. The methods disagree on it if two put it in opposite orders, each by more than any stated margin, and it's otherwise too close to tell if one is within that margin. Signs are counted likewise. A percentage is null where the mean size is within the margin. Agreement between methods doesn't show that they're right.", "quantities": [{"quantity": "the polar phase's static permittivity normal to the film", "methods_and_checks": ["DFT, for one domain at 0 K, from structures that the learned potential PET-MAD proposed. Each functional has its own relaxations. Against measurements, the static permittivity of stress-free cells in r²SCAN+rVV10 had errors of −31 to +145% (8 values) in HfO2 and its alloys and −11 to +27% (6 values) in ZrO2 and its alloys."], "members": [{"member": "Hf0.5Zr0.5O2", "r²SCAN+rVV10": 23.9, "r²SCAN": 24.9, "PBEsol": 25.3, "LDA": 23.7}, {"member": "HfO2", "r²SCAN+rVV10": 21.7, "r²SCAN": 22.7, "PBEsol": 23.1, "LDA": 21.8}, {"member": "ZrO2", "r²SCAN+rVV10": 26.5, "r²SCAN": 27.6, "PBEsol": 28.0, "LDA": 26.0}], "agreement": {"margin": 0.3, "all methods": {"on_each_member's_sign": {"agree": 3, "disagree": 0}, "on_each_pair's_order": {"agree": 3, "disagree": 0}}, "r²SCAN against r²SCAN+rVV10": {"on_each_member's_sign": {"agree": 3, "disagree": 0}, "on_each_pair's_order": {"agree": 3, "disagree": 0}, "mean_difference": 1.03, "mean_absolute_difference_as_percent_of_the_mean_size": 4.3, "mean_absolute_difference_in_changes_between_members_as_percent_of_their_mean_size": 2.1}, "PBEsol against r²SCAN+rVV10": {"on_each_member's_sign": {"agree": 3, "disagree": 0}, "on_each_pair's_order": {"agree": 3, "disagree": 0}, "mean_difference": 1.43, "mean_absolute_difference_as_percent_of_the_mean_size": 6.0, "mean_absolute_difference_in_changes_between_members_as_percent_of_their_mean_size": 2.1}, "LDA against r²SCAN+rVV10": {"on_each_member's_sign": {"agree": 3, "disagree": 0}, "on_each_pair's_order": {"agree": 3, "disagree": 0}, "mean_difference": -0.2, "mean_absolute_difference_as_percent_of_the_mean_size": 1.1, "mean_absolute_difference_in_changes_between_members_as_percent_of_their_mean_size": 12.5}}}, {"quantity": "the polar phase's e33, in C/m²", "methods_and_checks": ["DFT, for one domain at 0 K, from structures that the learned potential PET-MAD proposed. Each functional has its own relaxations. Signs are for an axis along the polarisation, as counted from the fluorite structure. This quantity wasn't checked against measurements in HfO2 or ZrO2."], "members": [{"member": "Hf0.5Zr0.5O2", "r²SCAN+rVV10": -1.46, "r²SCAN": -1.51, "PBEsol": -1.38, "LDA": -1.42}, {"member": "HfO2", "r²SCAN+rVV10": -1.45, "r²SCAN": -1.67, "PBEsol": -1.4, "LDA": -1.35}, {"member": "ZrO2", "r²SCAN+rVV10": -1.51, "r²SCAN": -1.5, "PBEsol": -1.43, "LDA": -1.51}], "agreement": {"margin": 0.015, "all methods": {"on_each_member's_sign": {"agree": 3, "disagree": 0}, "on_each_pair's_order": {"agree": 0, "disagree": 2, "too_close_to_tell": 1}}, "r²SCAN against r²SCAN+rVV10": {"on_each_member's_sign": {"agree": 3, "disagree": 0}, "on_each_pair's_order": {"agree": 0, "disagree": 1, "too_close_to_tell": 2}, "mean_difference": -0.0867, "mean_absolute_difference_as_percent_of_the_mean_size": 6.3, "mean_absolute_difference_in_changes_between_members_as_percent_of_their_mean_size": 383.3}, "PBEsol against r²SCAN+rVV10": {"on_each_member's_sign": {"agree": 3, "disagree": 0}, "on_each_pair's_order": {"agree": 2, "disagree": 0, "too_close_to_tell": 1}, "mean_difference": 0.07, "mean_absolute_difference_as_percent_of_the_mean_size": 4.8, "mean_absolute_difference_in_changes_between_members_as_percent_of_their_mean_size": 50.0}, "LDA against r²SCAN+rVV10": {"on_each_member's_sign": {"agree": 3, "disagree": 0}, "on_each_pair's_order": {"agree": 2, "disagree": 0, "too_close_to_tell": 1}, "mean_difference": 0.0467, "mean_absolute_difference_as_percent_of_the_mean_size": 3.2, "mean_absolute_difference_in_changes_between_members_as_percent_of_their_mean_size": 166.7}}}, {"quantity": "the polar phase's d33 with its plane clamped, in pm/V", "methods_and_checks": ["DFT, for one domain at 0 K, from structures that the learned potential PET-MAD proposed. Each functional has its own relaxations. Signs are for an axis along the polarisation, as counted from the fluorite structure. This quantity wasn't checked against measurements in HfO2 or ZrO2."], "members": [{"member": "Hf0.5Zr0.5O2", "r²SCAN+rVV10": -1.75, "r²SCAN": -2.28, "PBEsol": -1.53, "LDA": -0.99}, {"member": "HfO2", "r²SCAN+rVV10": -1.61, "r²SCAN": -2.4, "PBEsol": -1.5, "LDA": -0.92}, {"member": "ZrO2", "r²SCAN+rVV10": -1.57, "r²SCAN": -1.91, "PBEsol": -1.3, "LDA": -0.74}], "agreement": {"margin": 0.05, "all methods": {"on_each_member's_sign": {"agree": 3, "disagree": 0}, "on_each_pair's_order": {"agree": 1, "disagree": 1, "too_close_to_tell": 1}}, "r²SCAN against r²SCAN+rVV10": {"on_each_member's_sign": {"agree": 3, "disagree": 0}, "on_each_pair's_order": {"agree": 1, "disagree": 1, "too_close_to_tell": 1}, "mean_difference": -0.553, "mean_absolute_difference_as_percent_of_the_mean_size": 33.7, "mean_absolute_difference_in_changes_between_members_as_percent_of_their_mean_size": 250.0}, "PBEsol against r²SCAN+rVV10": {"on_each_member's_sign": {"agree": 3, "disagree": 0}, "on_each_pair's_order": {"agree": 1, "disagree": 0, "too_close_to_tell": 2}, "mean_difference": 0.2, "mean_absolute_difference_as_percent_of_the_mean_size": 12.2, "mean_absolute_difference_in_changes_between_members_as_percent_of_their_mean_size": 88.9}, "LDA against r²SCAN+rVV10": {"on_each_member's_sign": {"agree": 3, "disagree": 0}, "on_each_pair's_order": {"agree": 2, "disagree": 0, "too_close_to_tell": 1}, "mean_difference": 0.76, "mean_absolute_difference_as_percent_of_the_mean_size": 46.2, "mean_absolute_difference_in_changes_between_members_as_percent_of_their_mean_size": 77.8}}}, {"quantity": "the tetragonal phase's static permittivity normal to the film, with its fourfold axis at about 55° to the film's normal", "methods_and_checks": ["DFT, for one domain at 0 K, from structures that the learned potential PET-MAD proposed. Each functional has its own relaxations. Against measurements, the static permittivity of stress-free cells in r²SCAN+rVV10 had errors of −31 to +145% (8 values) in HfO2 and its alloys and −11 to +27% (6 values) in ZrO2 and its alloys."], "members": [{"member": "Hf0.5Zr0.5O2", "note": "In every method the tetragonal cell has distorted with the cell's own period, and only 15 to 26% of the Hf and Zr that could have eight bonds keep them. That can halve its permittivity.", "r²SCAN+rVV10": 25.6, "r²SCAN": 26.4, "PBEsol": 27.1, "LDA": 26.3}, {"member": "HfO2", "note": "In r²SCAN+rVV10 the tetragonal cell has distorted with the cell's own period, and only 44% of the Hf and Zr that could have eight bonds keep them. That can halve its permittivity. The tetragonal phase's ions don't respond linearly to fields of ±1 MV/cm in r²SCAN+rVV10, so its linear values may hold only for much smaller ones.", "r²SCAN+rVV10": 26.1}, {"member": "ZrO2", "note": "In every method the tetragonal cell has distorted with the cell's own period, and only 33 to 44% of the Hf and Zr that could have eight bonds keep them. That can halve its permittivity.", "r²SCAN+rVV10": 28.8, "r²SCAN": 28.9, "PBEsol": 32.8, "LDA": 41.0}], "agreement": {"margin": 0.3, "all methods": {"on_each_member's_sign": {"agree": 2, "disagree": 0}, "on_each_pair's_order": {"agree": 1, "disagree": 0}}, "r²SCAN against r²SCAN+rVV10": {"on_each_member's_sign": {"agree": 2, "disagree": 0}, "on_each_pair's_order": {"agree": 1, "disagree": 0}, "mean_difference": 0.45, "mean_absolute_difference_as_percent_of_the_mean_size": 1.7, "mean_absolute_difference_in_changes_between_members_as_percent_of_their_mean_size": 21.9}, "PBEsol against r²SCAN+rVV10": {"on_each_member's_sign": {"agree": 2, "disagree": 0}, "on_each_pair's_order": {"agree": 1, "disagree": 0}, "mean_difference": 2.75, "mean_absolute_difference_as_percent_of_the_mean_size": 10.1, "mean_absolute_difference_in_changes_between_members_as_percent_of_their_mean_size": 78.1}, "LDA against r²SCAN+rVV10": {"on_each_member's_sign": {"agree": 2, "disagree": 0}, "on_each_pair's_order": {"agree": 1, "disagree": 0}, "mean_difference": 6.45, "mean_absolute_difference_as_percent_of_the_mean_size": 23.7, "mean_absolute_difference_in_changes_between_members_as_percent_of_their_mean_size": 359.4}}}, {"quantity": "the monoclinic phase's static permittivity normal to the film, with its long axis (when stress-free) at about 55° to the film's normal, its twofold axis at about 55° to the film's normal and the normal within its obtuse angle", "methods_and_checks": ["DFT, for one domain at 0 K, from structures that the learned potential PET-MAD proposed. Each functional has its own relaxations. Against measurements, the static permittivity of stress-free cells in r²SCAN+rVV10 had errors of −31 to +145% (8 values) in HfO2 and its alloys and −11 to +27% (6 values) in ZrO2 and its alloys."], "members": [{"member": "Hf0.5Zr0.5O2", "r²SCAN+rVV10": 21.1, "r²SCAN": 21.5, "PBEsol": 21.9, "LDA": 20.7}, {"member": "HfO2", "r²SCAN+rVV10": 19.7, "r²SCAN": 20.1, "PBEsol": 20.6, "LDA": 19.6}, {"member": "ZrO2", "r²SCAN+rVV10": 22.6, "r²SCAN": 23.0, "PBEsol": 23.3, "LDA": 21.8}], "agreement": {"margin": 0.2, "all methods": {"on_each_member's_sign": {"agree": 3, "disagree": 0}, "on_each_pair's_order": {"agree": 3, "disagree": 0}}, "r²SCAN against r²SCAN+rVV10": {"on_each_member's_sign": {"agree": 3, "disagree": 0}, "on_each_pair's_order": {"agree": 3, "disagree": 0}, "mean_difference": 0.4, "mean_absolute_difference_as_percent_of_the_mean_size": 1.9, "mean_absolute_difference_in_changes_between_members_as_percent_of_their_mean_size": 0.0}, "PBEsol against r²SCAN+rVV10": {"on_each_member's_sign": {"agree": 3, "disagree": 0}, "on_each_pair's_order": {"agree": 3, "disagree": 0}, "mean_difference": 0.8, "mean_absolute_difference_as_percent_of_the_mean_size": 3.8, "mean_absolute_difference_in_changes_between_members_as_percent_of_their_mean_size": 6.9}, "LDA against r²SCAN+rVV10": {"on_each_member's_sign": {"agree": 3, "disagree": 0}, "on_each_pair's_order": {"agree": 3, "disagree": 0}, "mean_difference": -0.433, "mean_absolute_difference_as_percent_of_the_mean_size": 2.1, "mean_absolute_difference_in_changes_between_members_as_percent_of_their_mean_size": 24.1}}}]}